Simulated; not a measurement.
{"formula": "Fe4AlGe", "space_group": "C2/m", "property": "orbital make-up of the electronic states", "method": {"name": "r²SCAN, with Löwdin's projections of the states", "program": "our DFT code", "known_error": "In our tests on 61 crystals, our DFT code and VASP agreed within 0.05 eV on a centre and 1 point on a share nine times in ten, but another choice of orbitals often changes a share by 10 to 60% of itself, and typically moves a centre by 0.1 eV, or by 0.3 for an early metal's d and 0.7 for a metal's p."}, "notes": ["Our DFT code projects the states on free atoms' orbitals, made orthogonal by Löwdin's method, and our own script averages over energy, so counts and shares are approximate.", "A shell's centre is the mean energy of the middle 80% of its filled states, over all its element's atoms, and its marks are the means around their 10% and 90% points. Its count includes its share of the bonds, so a formally empty shell has one too.", "Energies are from the Fermi level, and states are counted down to −12 eV, or −17 for Al 3p, Ge 4s and Ge 4p. A shell may have gaps between its marks, so its centre is a mean and needn't be a level. Weight in a distant band can pull a mark far out, and the centre too.", "Densities of states are of both spins, and are converged to about 5%, except beside narrow peaks and in dips. Those at the Fermi level are averaged over about 0.1 eV, so beside a steep edge they take in its tail.", "The rest of the states lies in shells that aren't named, such as most elements' outer s, or in no orbital, as between the atoms. Most metals' empty p shells aren't projected on, so their neighbours' counts and shares take in part of that weight.", "The remaining notes are on the crystal's structure and ground state.", "r²SCAN puts the magnetic metals Cr, Fe and Co too low in energy beside many of their compounds, so one that has been made can seem unstable, most of all where that element is among its competing phases.", "r²SCAN can give a metal moments that are too large, or that the real one lacks, and can choose the wrong order."], "values": {"filled_shells": {"Fe 3d": {"electrons_per_atom": 6.8, "centre_eV": -2.73, "lower_mark_eV": -4.8, "upper_mark_eV": -1.1}, "Al 3p": {"electrons_per_atom": 2.6, "centre_eV": -4.38, "lower_mark_eV": -9.2, "upper_mark_eV": -1.4}, "Ge 4s": {"electrons_per_atom": 1.4, "centre_eV": -10.03, "lower_mark_eV": -11.7, "upper_mark_eV": -3.8}, "Ge 4p": {"electrons_per_atom": 3.2, "centre_eV": -4.84, "lower_mark_eV": -7.7, "upper_mark_eV": -1.6}}, "states_at_the_fermi_level_per_eV_per_atom": 0.42, "mean_states_per_eV_per_atom_in_ranges_from_the_fermi_level": {"−1.5 to 0 eV": 0.74, "−0.3 to 0 eV": 0.39, "0 to 0.3 eV": 0.44, "0 to 1.5 eV": 0.61}, "shares_at_the_fermi_level_percent": {"Fe 3d": 73, "Ge 4p": 8, "Al 3p": 7, "Ge 4s": 1, "the rest": 10}, "states_at_the_fermi_level_per_eV_per_atom_of_its_element": {"Fe 3d": 0.46, "Al 3p": 0.19, "Ge 4s": 0.029, "Ge 4p": 0.2}}, "structure": {"cell": {"a": 8.761, "b": 4.085, "c": 5.151, "beta": 126.12}, "sites": [["Fe", "4i", 0.3312, 0, 0.0099], ["Fe", "4i", 0.3354, 0, 0.5189], ["Al", "2a", 0, 0, 0], ["Ge", "2c", 0, 0, 0.5]], "relaxed_in": "r²SCAN", "starting_structure": "a calculated one from the Alexandria database"}, "ground_state": {"method": "r²SCAN", "program": "our DFT code", "energy_above_hull_meV_per_atom": 39, "magnetic_order": "ferromagnetic"}, "notes_on_the_results": {"notes": ["Within 1.5 eV of the Fermi level the density of states, per eV and atom and averaged over about 0.1 eV, is highest (2.19) at −1.45 eV. It stays above half of that from −1.83 to −1.23 eV, which reaches beyond those 1.5 eV. Within 1.5 eV of the Fermi level it is lowest (0.35) at −0.50 eV."]}, "run_times": {"this_property": ["Our DFT code, r²SCAN single point with density of states (6 atoms, 11×11×11 k-mesh, 20×20×20 k-mesh for the density of states, spin-polarised): 1.8 min on 16 vCPUs (AMD EPYC)."]}}